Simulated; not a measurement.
{"formula": "TiVO4", "space_group": "P2/c", "property": "a calculation that gave no result", "of": {"calculation": "magnetocrystalline anisotropy", "settings": {"functional": "r2SCAN", "self-consistent": false}}, "method": {"name": "magnetocrystalline anisotropy, for the crystal as relaxed in r²SCAN+U (U = 1.4 eV on Ti and 1 eV on V)", "program": "dft"}, "notes": ["The remaining notes are on the crystal's structure and ground state.", "r²SCAN+U can choose the wrong magnetic order, or give one to a crystal that really has none.", "A U can give moments to a compound with one d electron that really has none, as it does the metal SrVO₃, and VO₂, whose ions really pair."], "structure": {"cell": {"a": 4.512, "b": 5.415, "c": 4.928, "beta": 90.9}, "sites": [["Ti", "2e", 0, 0.1732, 0.25], ["V", "2f", 0.5, 0.6652, 0.25], ["O", "4g", 0.2287, 0.127, 0.5864], ["O", "4g", 0.2758, 0.379, 0.0831]], "relaxed_in": "r²SCAN+U (U = 1.4 eV on Ti and 1 eV on V)", "starting_structure": "a calculated one from the Alexandria database"}, "ground_state": {"method": "r²SCAN+U", "program": "dft", "energy_above_hull_meV_per_atom": 30, "magnetic_order": "ferromagnetic"}, "notes_on_the_results": {"notes": ["The anisotropy is not settled, since r²SCAN loses the gap that the crystal has in its ground state; and since the spins' response to spin–orbit coupling could not be solved in second variation. The finest k-mesh has 384 points, with a smearing of 0.1 eV.", "The remaining notes are on the crystal's structure and ground state.", "Another structure of this formula, one from Alexandria in space group C2/m, lies 25 meV per atom below the crystal.", "The gap depends on the magnetic order: on the k-points of the final runs in r²SCAN+U, an order with opposed spins at +2.4 meV per V has a gap about 0.4 eV wider than the given order's."]}, "run_times": {"this_calculation": ["r²SCAN single point with force-theorem magnetic anisotropy, stopped by an error (12 atoms, 128 k-points, spin-polarised): 22 s on 16 vCPUs (AMD EPYC).", "r²SCAN single point (12 atoms, 128 k-points, spin-polarised): 35 s on 4 vCPUs (AMD EPYC).", "r²SCAN single point (12 atoms, 384 k-points, spin-polarised): 26 s on 16 vCPUs (AMD EPYC).", "pymatgen, Ewald sums of magnetic dipoles: 2 s on 4 vCPUs (AMD EPYC).", "Together these used 15 vCPU-minutes."]}}